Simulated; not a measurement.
{"formula": "Sr2Co(BO3)2", "space_group": "C2/m", "property": "effective masses", "method": {"name": "r²SCAN+U without spin–orbit coupling or phonons, as the bare bands' conductivity masses, averaged over each edge's carriers at 300 K", "program": "The DFT code and BoltzTraP2 26.3.1"}, "notes": ["A carrier's mass is the harmonic mean over directions.", "The distance to the next band is the least at one k-point, among the states within 0.1 eV of the edge.", "The masses are averaged over magnetic domains.", "The moments are held in their order, which a real crystal may have lost at 300 K. Another order, even of nearly the same energy, can halve or double a heavy mass.", "Values are capped at 50 mₑ. A heavier mass is only rough, and the interpolation's noise can make it far too light.", "These masses can depend strongly on the U, and with the same U two codes differed by a quarter in one of our tests. Real carriers in such a crystal may hop as small polarons, which are left out.", "The remaining notes are on the crystal's structure and ground state.", "In our tests on oxides, the gap in r²SCAN with a U missed measured ones by 0.5 eV on average, and was about as often too wide as too narrow.", "r²SCAN+U can choose the wrong magnetic order, or give one to a crystal that really has none."], "caution": "Some of these results are doubtful; see the notes after them.", "values": {"electron_mass_mₑ": 35, "electron_masses_by_direction_mₑ": {"at 11° from the normal to the bc plane": 24, "at 11° from c": 43, "along b": "over 50"}, "electron_density_of_states_mass_mₑ": 19, "effective_density_of_conduction_states_at_300_K_per_cm3": 2e+21, "distance_to_the_next_conduction_band_of_its_spin_eV": 0.88, "hole_mass_mₑ": 6.9, "hole_masses_by_direction_mₑ": {"along a": 3.6, "along b": 8.1, "normal to the ab plane": 27}, "hole_density_of_states_mass_mₑ": 8.2, "effective_density_of_valence_states_at_300_K_per_cm3": 5.9e+20, "distance_to_the_next_valence_band_of_its_spin_eV": 0.06}, "structure": {"cell": {"a": 9.06, "b": 5.142, "c": 6.119, "beta": 118.12}, "sites": [["Sr", "4i", 0.2077, 0, 0.6862], ["Co", "2a", 0, 0, 0], ["B", "4i", 0.4407, 0, 0.2377], ["O", "4i", 0.2721, 0, 0.1599], ["O", "8j", 0.0285, 0.269, 0.2752]], "relaxed_in": "r²SCAN+U (U = 2.3 eV on Co)", "starting_structure": "a calculated one from the Open Quantum Materials Database"}, "ground_state": {"method": "r²SCAN+U", "program": "dft", "energy_above_hull_meV_per_atom": 0, "magnetic_order": "antiferromagnetic"}, "notes_on_the_results": {"notes": ["Electrons: 23.5 mₑ at 11° from the normal to the bc plane, 42.6 at 11° from c and 50 along b, with a harmonic mean of 34.9. Their density-of-states mass, with all bands and valleys, is 18.6 mₑ. At the edge's own wavevector, the next band of its spin lies 1.00 eV higher. Among the states within 0.1 eV of the edge, that vertical distance falls to about 0.88 eV.", "The magnetic cell is twice as large as the crystal's primitive cell. That folds the bands, so the next band can be the same one, brought from another wavevector."], "on_the_method": {"known_error": "We have no test on magnets or on bands as narrow as its electrons' and holes', whose masses depend strongly on the functional and the U, and whose real carriers often hop as small polarons."}}, "run_times": {"this_property": ["r²SCAN+U single point with band energies, 4 runs (22 atoms, 168 k-points, spin-polarised): from 45 s (bands at 114 k-points) to 71 s (bands at 320 k-points) on 16 vCPUs (AMD EPYC), summing to 4.2 min.", "BoltzTraP2, band interpolation and Boltzmann transport (22 atoms, 8 bands, 384 irreducible k-points): 4 s on 4 vCPUs (Intel Xeon).", "Together these used 67 vCPU-minutes."]}}